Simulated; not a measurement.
{"formula": "DyCuAs2", "space_group": "P4/nmm", "property": "surface energy and work function", "of": {"face": "(1 0 0)", "termination": "DyCuAs2, with DyCuAs2 at 1.94 Å beneath it as cut"}, "method": {"name": "r²SCAN on a slab", "program": "our DFT code", "known_error": "In our r²SCAN tests, work functions were 0.2 eV too low on average and up to 0.7 (37 faces of 16 crystals), and five elements' mean surface energies within 21% of measurement; compounds' are untested."}, "notes": ["The surface stress is rough: in our test on one face of a metal, it went from 0.8 to 1.9 N/m with the mesh and the thickness.", "The slab is bare and stoichiometric. A learned potential (PET-OMat) chose its cut and starting positions, from which r²SCAN relaxed it. A reconstruction may have been missed, and no other thickness was tried.", "The remaining notes are on the crystal's structure and ground state.", "Dy is calculated as trivalent, with its 4f electrons held in the core, so their moment and levels are left out. Its PAW file is pslibrary's, regenerated with an added f projector that was set by agreement with VASP."], "structure": {"origin_choice": 2, "cell": {"a": 3.878, "c": 9.87}, "sites": [["Dy", "2c", 0.25, 0.25, 0.2641], ["Cu", "2a", 0.75, 0.25, 0], ["As", "2b", 0.75, 0.25, 0.5], ["As", "2c", 0.25, 0.25, 0.8418]], "relaxed_in": "r²SCAN", "starting_structure": "a measured one from the Crystallography Open Database", "slab": {"atoms": 24, "thickness_A": 11.6, "surface_cell": {"a": 3.88, "b": 9.87, "gamma": 90.0}}}, "values": {"surface_energy_J_per_m2": 1.23, "work_function_eV": 3.98, "tensile_surface_stress_averaged_over_directions_N_per_m": 0.1, "outer_atoms_move_out_from_slab_middle_A": {"Dy": -0.23, "Cu": -0.36, "As": {"least": 0.02, "greatest": 0.24}}}, "ground_state": {"method": "r²SCAN", "program": "our DFT code", "energy_above_hull_meV_per_atom": 0, "magnetic_order_without_4f_moments": "none"}, "notes_on_the_results": {"notes": ["The cut breaks 15.7 Dy–As (2.93 to 3.03 Å), 5.2 As–As (2.74 Å), 5.2 Cu–As (2.49 Å), 5.2 Cu–Cu (2.74 Å) and 5.2 Dy–Cu (3.25 Å) bonds per nm², for the two new faces together."]}, "run_times": {"this_property": ["The learned potential PET-OMat, first guess at the structure, which DFT may not use (8 atoms): 10 s on 4 vCPUs (AMD EPYC).", "The learned potential PET-OMat, screening and relaxations of candidate slabs, 3 runs (at most 112 atoms): from 30 s (1 face) to 2.0 min (12 faces) on 16 vCPUs, summing to 3.1 min.", "Our DFT code, r²SCAN relaxation in a fixed cell, 3 runs (cell with vacuum): from 25 s (24 atoms, 40 k-points, 7 steps) to 71 s (32 atoms, 30 k-points, 6 steps) on 16 vCPUs, summing to 2.7 min.", "Our DFT code, r²SCAN single point, 4 runs: from 22 s (16 atoms, 686 k-points) to 1.9 min (32 atoms, 70 k-points, cell with vacuum) on 16 vCPUs (Intel Xeon), summing to 5.1 min.", "Our DFT code, r²SCAN single point, 2 runs (8 atoms): 82 s (1,428 k-points) and 2.2 min (1,540 k-points) on 4 vCPUs (Intel Xeon).", "Together these used 3.1 vCPU-hours.", "These runs were for 3 cuts of its faces together."]}}